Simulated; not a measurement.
{"formula": "ZrTi4Ni2", "space_group": "Cmmm", "property": "optical response and colour of a metal", "method": {"name": "r²SCAN", "program": "dft", "known_error": "In our tests on 21 metals, its reflectance near 633 nm missed the measured one by 4 percentage points in the median, but by 19 to 28 in copper, TiN and AuAl₂, and in an earlier test by 38 in VN."}, "notes": ["The spectrum is that of independent particles, without local fields or spin–orbit coupling. The free electrons' damping isn't calculated, but taken as 0.1 eV. The transitions between bands are smeared by 0.1 eV, and their lifetimes, which would smooth peaks and dips, are left out.", "A reflectance is a flat surface's at normal incidence, and the colour is that of its mirror reflection in daylight. They and ε are means over polarisations. The film is free-standing and has that mean ε, and the sunlight is AM1.5G. The sphere is far smaller than the wavelength, and a value for a range is a mean over photon energy. The dip is the lowest clear local minimum from 390 to 750 nm, and its place is only rough.", "The lowest plasmon is taken as the first energy at which ε₁ rises through zero with an ε₂ under 2, or under 5 if that zero is sharp. The strongest peak of energy loss can lie far higher. Over 8 eV ε₁ often grazes zero, so the plasmon can be many eV wide, and another zero could have counted. Its energy hasn't been tested against measurement."], "structure": {"cell": {"a": 4.104, "b": 13.579, "c": 4.099}, "sites": [["Zr", "2a", 0, 0, 0], ["Ti", "4i", 0, 0.3226, 0], ["Ti", "4j", 0, 0.1807, 0.5], ["Ni", "4j", 0, 0.4188, 0.5]], "relaxed_in": "r²SCAN", "starting_structure": "a calculated one from the Alexandria database"}, "values": {"unscreened_plasma_energy_of_free_electrons_eV": 3.67, "least_unscreened_plasma_energy_over_polarisations_eV": 2.56, "polarisation_of_plasmon_and_onset": "along a", "lowest_plasmon_eV": 12.35, "interband_onset_eV": null, "reflectance_percent": {"450 nm": 51, "550 nm": 59, "633 nm": 62, "650 nm": 63}, "permittivity_at_633_nm": {"ε1": -5.7, "ε2": 27}, "dip_in_reflectance": {"wavelength_nm": 400, "reflectance_percent": 49}, "interband_ε2": {"0.5 eV": 56, "0.75 eV": 50, "1 eV": 33, "1.25 eV": 37, "1.5 eV": 33, "2 eV": 26, "3 eV": 14, "5 eV": 7.4}, "plasmonic_quality_−ε1/ε2_at_633_nm": 0.21, "colour_CIELAB": {"L*": 82, "a*": 0, "b*": 7, "C*": 7}, "sunlight_absorbed_by_an_opaque_piece_percent": 39, "daylight_through_a_10_nm_film_percent": 20, "width_of_hyperbolic_range_eV": 0.0, "absorption_of_a_small_sphere_in_water_um2_per_um3": {"400 to 700 nm": 14, "700 to 1350 nm": 4.2}, "mean_interband_ε2_from_800_to_2500_nm": 41}, "ground_state": {"method": "r²SCAN", "program": "dft", "energy_above_hull_meV_per_atom": 83, "magnetic_order": "none"}, "notes_on_the_results": {"notes": ["The free electrons' plasma energy is 3.67 eV (4.2 along a, 2.6 along b and 4.0 along c). The plasmon is given for light polarised along a, where the crystal conducts best. That polarisation's ε₁ first rises through zero at 1.13 eV, but with an ε₂ of 26 that is too damped to count as a plasmon. The lowest zero that is sharp, or has little loss, is the plasmon at 12.35 eV.", "For light polarised along a, the ε₂ of the transitions between bands is already over 1 at 0.3 eV, the lowest energy that is looked at, so no onset is given. A clear window, in which it stays under 1 just above the plasmon, is looked for only where the plasmon lies under 5 eV.", "At 633 nm, depending on the polarisation, it reflects 59% along a, 68% along b and 60% along c, a contrast of 9 points.", "The absorption of a small sphere of it in water has no strong, clear peak between 0.5 and 5 eV, but rises to 70 μm² per μm³ by 5 eV. The sphere's plasmon needs ε₁ near −3.5 and a small ε₂.", "From 0.31 eV to 1.13 eV, ε₁ is negative for one polarisation and positive for another, and that is the widest of several such stretches. But to count as hyperbolic it has to be larger in size than ε₂ in both, and no such range is 0.05 eV wide. Within that stretch it comes nearest at 0.48 eV, where ε is −49 + 62i along a, 39 + 74i along b and −48 + 65i along c."]}, "run_times": {"this_property": ["r²SCAN single point with independent-particle optics (7 atoms, 512 k-points, 256-point k-mesh for the optics, 119 bands, k·p interpolation between the k-points): 2.4 min on 4 vCPUs (Intel Xeon)."]}}